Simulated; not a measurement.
{"formula": "LiI", "space_group": "P6_3mc", "property": "orbital make-up of the electronic states", "method": {"name": "r²SCAN+rVV10, with Löwdin's projections of the states", "program": "our DFT code", "known_error": "In our tests on 61 crystals, our DFT code and VASP agreed within 0.05 eV on a centre and 1 point on a share nine times in ten, but another choice of orbitals often changes a share by 10 to 60% of itself, and typically moves a centre by 0.1 eV, or by 0.3 for an early metal's d and 0.7 for a metal's p."}, "notes": ["Our DFT code projects the states on free atoms' orbitals, made orthogonal by Löwdin's method, and our own script averages over energy, so counts and shares are approximate.", "A shell's centre is the mean energy of the middle 80% of its filled states, over all its element's atoms, and its marks are the means around their 10% and 90% points. Its count includes its share of the bonds, so a formally empty shell has one too.", "Energies are from the valence-band top, and states are counted down to −17 eV. A shell may have gaps between its marks, so its centre is a mean and needn't be a level. Weight in a distant band can pull a mark far out, and the centre too.", "The shares of the highest filled and the lowest empty state are means over any states that are degenerate with them. Those within 0.3 eV can differ, since a flatter band nearby can outweigh that state.", "These states are calculated without spin–orbit coupling, which would split I 5p.", "The remaining notes are on the crystal's structure and ground state.", "The gap of a halide in r²SCAN+rVV10 is typically 25 to 35% too narrow, by our tests.", "With spin–orbit coupling a gap in r²SCAN+rVV10 is usually too narrow, so it needn't be nearer the real one than the gap without."], "caution": "Some of these results are doubtful; see the notes after them.", "values": {"filled_shells": {"I 5p": {"electrons_per_atom": 5.7, "centre_eV": -1.01, "lower_mark_eV": -1.9, "upper_mark_eV": -0.3}}, "shares_within_0.3_eV_of_the_valence_band_top_percent": {"I 5p": 99, "the rest": 1}, "shares_within_0.3_eV_of_the_conduction_band_bottom_percent": {"I 5p": 2, "the rest": 98}, "shares_of_the_highest_filled_state_percent": {"I 5p": 99, "the rest": 1}, "shares_of_the_lowest_empty_state_percent": {"the rest": 100}}, "structure": {"cell": {"a": 4.503, "c": 7.311}, "sites": [["Li", "2b", "1/3", "2/3", 0], ["I", "2b", "1/3", "2/3", 0.377]], "relaxed_in": "r²SCAN+rVV10", "starting_structure": "a calculated one from the Materials Project"}, "ground_state": {"method": "r²SCAN+rVV10", "program": "our DFT code", "energy_above_hull_meV_per_atom": 0, "magnetic_order": "none"}, "notes_on_the_results": {"notes": ["The rest of the states lies in shells that aren't named, such as most elements' outer s, or in no orbital, as between the atoms. At the conduction-band bottom it is so large that the named shells are a poor description. Most metals' empty p shells aren't projected on, so their neighbours' counts and shares take in part of that weight."]}, "run_times": {"this_property": ["Our DFT code, r²SCAN+rVV10 single point with density of states (4 atoms, 196 k-points, 1,568-point k-mesh for the density of states): 17 s on 4 vCPUs (AMD EPYC)."]}}